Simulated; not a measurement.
{"formula": "TiCoPdGa", "space_group": "F-43m", "property": "band gap", "method": {"name": "HSE06, without phonons or spin–orbit coupling", "program": "dft", "known_error": "In our tests HSE06 closed several narrow gaps, of up to 0.3 eV, and an optical one of 0.75 eV. A zero can also be false where the real crystal has a lower symmetry."}, "notes": ["The remaining notes are on the crystal's structure and ground state.", "r²SCAN puts the magnetic metals Cr, Fe and Co too low in energy beside many of their compounds, so one that has been made can seem unstable, most of all where that element is among its competing phases.", "r²SCAN can give a metal moments that are too large, or that the real one lacks, and can choose the wrong order."], "caution": "The crystal's structure or ground state is in some doubt; see the notes after the results.", "structure": {"cell": {"a": 6.053}, "sites": [["Ti", "4a", 0, 0, 0], ["Co", "4c", 0.25, 0.25, 0.25], ["Pd", "4d", 0.75, 0.75, 0.75], ["Ga", "4b", 0.5, 0.5, 0.5]], "relaxed_in": "r²SCAN", "starting_structure": "a calculated one from the Open Quantum Materials Database"}, "values": {"band_gap_eV": 0.0}, "ground_state": {"method": "r²SCAN", "program": "dft", "energy_above_hull_meV_per_atom": 37, "band_gap_eV": 0.0, "magnetic_order": "antiferromagnetic"}, "notes_on_the_results": {"notes": ["The remaining notes are on the crystal's structure and ground state.", "In its magnetic order, a distortion strains the crystal by up to 0.4%, which is averaged out in the structure that is given."]}, "run_times": {"this_property": ["HSE06 single point with band energies (8 atoms, 245 k-points, bands at 4 k-points, spin-polarised): 57 s on 16 vCPUs (AMD EPYC).", "HSE06 single point (8 atoms, 245 k-points, spin-polarised): 44 s on 16 vCPUs (AMD EPYC).", "Together these used 27 vCPU-minutes."]}}